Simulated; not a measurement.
{"formula": "Cu2ZnSnSe4", "space_group": "I-42m", "property": "the optical frequencies, with the atoms that move in each", "method": {"name": "lattice dynamics at Γ, starting from the crystal as relaxed in vdW-DF-cx", "program": "VASP 6.6.1", "run_in": "vdW-DF-cx", "as_run": ["VASP calculated the vibrations at Γ from displacements in vdW-DF-cx, for the relaxed crystal."], "in_general": "The harmonic frequencies at the zone centre of the primitive cell are calculated in the ground state's own method and magnetic order, for a metal or an insulator. They leave out the longitudinal shift, anharmonicity and the rest of the zone, so they can't show that a crystal is stable. Against 15 or more crystals' measurements, r²SCAN's and HSE06's highest frequency was typically 2 or 3% off, more if soft. Our DFT code gives the force constants, or VASP the forces on displaced atoms, from which our own scripts take them. The scripts impose the crystal's symmetry and the acoustic sum rule, and find the modes."}, "notes": ["VASP calculated the vibrations at Γ from displacements in vdW-DF-cx, for the relaxed crystal."], "values": {"lowest_optical_vibration_at_Γ_in_cm⁻¹": 50, "highest_vibration_at_Γ_without_the_longitudinal_shift_in_cm⁻¹": 222}, "structure": {"cell": {"a": 5.687, "c": 11.384}, "sites": [["Cu", "4d", 0, 0.5, 0.25], ["Zn", "2a", 0, 0, 0], ["Sn", "2b", 0, 0, 0.5], ["Se", "8i", 0.2396, 0.2396, 0.1356]], "relaxed_in": "vdW-DF-cx", "starting_structure": "a calculated one from the Materials Project"}, "notes_on_the_results": {"notes": ["Optical vibrations at Γ in cm⁻¹, each with the element that has the largest share of its kinetic energy: 50 (×2, 39% Se), 59 (71% Cu), 73 (34% Sn), 79 (×2, 38% Se), 151 (79% Cu), 154 (×2, 60% Cu), 169 (100% Se), 175 (100% Se), 183 (100% Se), 189 (×2, 49% Se), 199 (×2, 61% Se), 207 (71% Se), 211 (×2, 61% Se), 218 (51% Zn), 222 (61% Se).", "Each element's frequency in cm⁻¹, if one of its atoms moved in every primitive cell, all in step, with the other atoms held, as a root mean square over sites and directions: Cu 136, Zn 150, Sn 148 and Se 164. The root mean square of all the frequencies at Γ, with the three acoustic ones as zero, is 154 cm⁻¹."], "on_the_method": {"caveats": ["This is the stannite ordering. Neutron studies find the kesterite ordering, with Cu and Zn partly mixed."]}}, "run_times": {"this_calculation": ["VASP, vdW-DF-cx forces in one displaced cell for Γ phonons, 10 runs (8 atoms, 432 k-points): 3.1 to 7.5 min each on 16 vCPUs, summing to 49 min."]}}